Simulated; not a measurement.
{"formula": "Cs2LiIr(CN)6", "space_group": "Fm-3m", "property": "Mössbauer parameters", "of": {"nucleus": "193Ir"}, "method": {"name": "r²SCAN", "program": "dft", "known_error": "In our tests its isomer shifts missed 7 measured ones by 0.12 mm/s on average, of a range of 2.5, but none was in an alloy."}, "notes": ["The parameters are for atoms at rest. They are calculated with harder PAW data than usual. Velocities are for the γ ray of 73 keV.", "The isomer shift is against Ir metal, from the density at the nucleus by a straight line that is fitted to the measured shifts of 7 sites. So few sites make the known error itself unsure, and five of them are complex ions, which we calculated in salts of our own choice.", "The line was fitted to shifts from −2.26 to +0.26 mm/s, so one outside that range may be further off.", "The values leave out spin–orbit coupling.", "The remaining notes are on the crystal's structure and ground state.", "The gap in r²SCAN is typically 20 to 30% too narrow, by our tests.", "With spin–orbit coupling a gap in r²SCAN is usually too narrow, so it needn't be nearer the real one than the gap without."], "values": {"sites": {"Ir": {"isomer_shift_mm_per_s": 0.35, "quadrupole_splitting_mm_per_s": 0}}}, "structure": {"cell": {"a": 10.719}, "sites": [["Cs", "8c", 0.25, 0.25, 0.25], ["Li", "4a", 0, 0, 0], ["Ir", "4b", 0.5, 0.5, 0.5], ["C", "24e", 0.3127, 0, 0], ["N", "24e", 0.2043, 0, 0]], "relaxed_in": "r²SCAN", "starting_structure": "a measured one from the Crystallography Open Database"}, "ground_state": {"method": "r²SCAN", "program": "dft", "energy_above_hull_meV_per_atom": 14, "magnetic_order": "none"}, "notes_on_the_results": {"notes": ["By Löwdin's projections, Ir's d orbitals hold 7.49 electrons. These counts move charge from anions to cations, so they compare only between sites with like neighbours, and to about 0.03 electron."]}, "run_times": {"this_property": ["r²SCAN single point with electric field gradients (16 atoms, 5×5×5 k-mesh, 800 eV cutoff): 16 s on 4 vCPUs (AMD EPYC).", "r²SCAN single point (16 atoms, 5×5×5 k-mesh): 7 s on 4 vCPUs (AMD EPYC).", "Together these used 92 vCPU-seconds."]}}